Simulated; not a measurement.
{"formula": "YbRu2Ge2", "space_group": "I4/mmm", "property": "relaxed structure and formation energy", "method": {"name": "r²SCAN", "program": "dft", "known_error": "On alloys and other crystals with few anions or none in our tests, it missed measured formation enthalpies by 0.05 eV per atom and volumes by 1.5% on average."}, "notes": ["A learned potential took the relaxation's first steps, and DFT finished it. No distortion of lower symmetry was looked for, except any that an order of spins or orbitals brings, so the crystal may be unstable against one.", "The hull is built from a list of measured and predicted phases of these elements, in the same method. Most of those were relaxed by a learned potential and then loosely by DFT, which in a few left the potential's cell as it was.", "In our tests the cohesive energies of 22 transition metals missed by 0.4 eV per atom on average, and a compound carries its elements' errors in proportion.", "The states at the Fermi level are averaged over about 0.1 eV.", "The formation energy is relative to fcc Yb, hcp Ru and diamond Ge.", "Our list of phases has no other structure of this formula, so none was compared.", "r²SCAN binds trivalent Yb too weakly, by about 0.6 eV for each Yb atom beyond its usual error, and divalent YbCl₂ by 0.4, in our tests against measurement. It also puts Yb's filled 4f levels too high, which narrows the gap of a compound of divalent Yb or closes it."], "caution": "Some of these results are doubtful; see the notes after them.", "structure": {"cell": {"a": 4.237, "c": 9.861}, "sites": [["Yb", "2a", 0, 0, 0], ["Ru", "4d", 0, 0.5, 0.25], ["Ge", "4e", 0, 0, 0.3685]], "relaxed_in": "r²SCAN", "before_relaxation": {"source": "a calculated one from the Materials Project", "space_group": "I4/mmm", "cell": {"a": 4.277, "c": 9.922}, "sites": [["Yb", "2a", 0, 0, 0], ["Ru", "4d", 0, 0.5, 0.25], ["Ge", "4e", 0, 0, 0.3689]]}}, "values": {"formation_energy_eV_per_atom": -0.614, "energy_above_hull_meV_per_atom": 0, "cohesive_energy_eV_per_atom": 5.09, "band_gap_eV": 0.0, "states_at_fermi_level_per_eV_per_atom": 1.15, "unenhanced_sommerfeld_coefficient_mJ_per_K2_per_mol_of_atoms": 2.72, "density_g_per_cm3": 9.76, "volume_Å3_per_atom": 17.7, "magnetic_order": "antiferromagnetic", "kind_of_order_is_decided_in_this_method": false, "net_moment_μB_per_formula_unit": 0.0, "formation_energy_with_spin_orbit_eV_per_atom": -0.623, "band_gap_with_spin_orbit_eV": 0.0, "states_at_fermi_level_with_spin_orbit_per_eV_per_atom": 1.6, "dimensions_of_bonding": 3, "is_polar": false, "nearest_neighbours_Å": {"Ru–Ge": 2.42, "Yb–Ru": 3.25}, "neighbours": {"Yb": "8 Ru at 3.25 Å and 8 Ge at 3.26 Å [2 more Ge at 3.63 Å]", "Ru": "4 Ge at 2.42 Å, 4 Ru at 3.00 Å and 4 Yb at 3.25 Å", "Ge": "4 Ru at 2.42 Å, 1 Ge at 2.59 Å and 4 Yb at 3.26 Å [1 more Yb at 3.63 Å]"}, "lowest_mixture_of_other_formulas": [{"formula": "Yb2Ru3Ge4", "space_group": "C2/c", "share_of_atoms": 0.9, "formation_energy_eV_per_atom": -0.607, "structure_is_from": "the Materials Project"}, {"formula": "Ru", "share_of_atoms": 0.1}], "energy_above_that_mixture_meV_per_atom": -68}, "measured": ["Measured at an unlisted temperature: a = 4.203 Å and c = 9.763 Å (Francois et al., Journal of the Less-Common Metals 113, 231, 1985; COD 1538038). The relaxed volume is 2.6% larger. Only the cell is compared, since that entry's coordinates are uncertain.", "The measured magnetic order of its Yb atoms is antiferromagnetic, incommensurate, with k = (0.352, 0, 0), at 1.9 K, by neutron diffraction, on a polycrystal (Jeevan et al., arXiv:1110.4215, 2011).", "The measured ordered moment of its Yb atoms is 2.9 ± 0.3 μB, the maximum of a sine-wave modulation, at 1.9 K, by neutron diffraction, on a polycrystal (Jeevan et al., arXiv:1110.4215, 2011). In Yb the orbital moment adds to the spin and is the larger, so the measured moment can't be compared with a calculated spin, and any nearness of the two is chance.", "The measured Néel temperature of its Yb atoms is 6.5 K, by heat capacity and susceptibility, on a single crystal (Jeevan et al., arXiv:cond-mat/0512527, 2005).", "The measured direction of the moments of its Yb atoms is along b, in a wave that runs along a, at 1.9 K, by neutron diffraction, on a polycrystal (Jeevan et al., arXiv:1110.4215, 2011).", "The measured effective moment of the f ion is 4.5 μB, in the basal plane, fitted from 20 to 300 K, by magnetic susceptibility, on a single crystal (Jeevan et al., arXiv:cond-mat/0512527, 2005).", "A real order can be non-collinear, or repeat over a longer distance than any of the few arrangements that are calculated.", "An ordered moment that is measured by neutrons includes the orbital part, and in an antiferromagnet is lowered by zero-point fluctuations of the spins, while a calculated one is the spin within a sphere."], "notes_on_the_results": {"notes": ["The values with spin–orbit coupling rest on a further run, with no atom moved and the spins started along c. All the others leave it out. The coupling's change in the states at the Fermi level is so large that it may come from a sharp peak in the density of states, and is then unreliable.", "The relaxed crystal is itself among the listed phases, one from the Materials Project, and the Materials Project or the COD lists a sample in its space group.", "The magnetic order is undecided, since the lowest states are too close to rank with confidence. DFT often gives a metal weak moments that the real one lacks, so this one's may not be real.", "Spin–orbit coupling takes its largest spin moment from 0.30 to 0.17 μB."]}, "run_times": {"relaxation_and_ground_state": ["r²SCAN single point, 7 runs: from 20 s (5 atoms, 128 k-points, spin-polarised) to 3.2 min (10 atoms, 256 k-points, spin-polarised, light settings) on 4 vCPUs (Intel Xeon), summing to 8.6 min.", "r²SCAN single point (10 atoms, 256 k-points, spin-polarised, light settings): 24 s on 16 vCPUs (Intel Xeon).", "r²SCAN single point (10 atoms, 576 k-points, spin-polarised): 6.7 min on 32 vCPUs (Intel Xeon).", "r²SCAN relaxation (5 atoms, 400 k-points, spin-polarised, 9 steps): 3.0 min on 4 vCPUs (Intel Xeon).", "r²SCAN single point with band energies (10 atoms, 576 k-points, bands at 314 k-points, spin-polarised): 6.0 min on 32 vCPUs (AMD EPYC).", "r²SCAN single point with density of states (10 atoms, 98 k-points, 784-point k-mesh for the density of states, spin-polarised): 90 s on 16 vCPUs (AMD EPYC).", "r²SCAN+SOC single point with density of states (10 atoms, 98 k-points, 784-point k-mesh for the density of states): 13 min on 16 vCPUs (AMD EPYC).", "Together these used 11 vCPU-hours."]}}